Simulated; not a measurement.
{"formula": "CuF2", "space_group": "Cmmm", "property": "refractive index and optical absorption", "method": {"name": "r²SCAN by independent particles, moved to HSE06's gap, without excitons, local fields, phonons or spin–orbit coupling", "program": "dft", "known_error": "We have no test on magnets, and in our tests on 54 other crystals with direct gaps over 1.2 eV, it missed the refractive index measured below the gap by 3% on average."}, "notes": ["The onsets share the error of HSE06's gap. In our tests on 44 magnetic insulators of 3d metals, HSE06 missed the measured gap, mostly an edge of absorption, by 0.7 eV on average, and was usually too wide.", "The remaining notes are on the crystal's structure and ground state.", "r²SCAN can choose the wrong magnetic order, or give one to a crystal that really has none."], "caution": "Some of these results are doubtful; see the notes after them.", "structure": {"cell": {"a": 3.836, "b": 5.052, "c": 3.696}, "sites": [["Cu", "2a", 0, 0, 0], ["F", "2b", 0.5, 0, 0], ["F", "2d", 0, 0, 0.5]], "relaxed_in": "r²SCAN", "starting_structure": "a calculated one from the Open Quantum Materials Database"}, "values": {"refractive_index_at_long_wavelengths": 1.66, "electronic_permittivity": 2.77, "refractive_index_at_589_nm": 1.7, "refractive_index_at_589_nm_by_polarisation": {"along a": 1.78, "along b": 1.49, "along c": 1.8}, "birefringence_at_long_wavelengths": 0.271, "birefringence_at_589_nm": 0.305, "abbe_number": 27, "onset_of_direct_absorption_at_1_per_μm_eV": 4.74, "onset_above_band_gap_eV": 0.2, "onset_of_direct_absorption_at_10_per_μm_eV": 4.86, "direct_absorption_at_589_nm_per_μm": 0, "efficiency_of_an_ideal_solar_cell_0.5_μm_thick_by_direct_absorption_percent": 0.0}, "ground_state": {"method": "r²SCAN", "program": "dft", "energy_above_hull_meV_per_atom": 93, "magnetic_order": "antiferromagnetic"}, "notes_on_the_results": {"notes": ["Every transition is moved up by 3.20 eV, which makes the least direct gap 4.70 eV, as in HSE06. The band gap in HSE06 is 4.54 eV, and without phonons nothing is absorbed between the two.", "The transition across r²SCAN's least direct gap is forbidden or nearly so: its Kane energy 2|p|²/m is under 0.01 eV. No transition at that point up to 3.0 eV higher has a mean Kane energy of 1 eV.", "The polarisations' onsets lie close together: their spread, from where one reaches 1 per μm to where all do, is 0.04 eV.", "Up to 12 eV, the mean ε₂, smoothed by 0.1 eV, has 5 peaks, of which the lowest in energy and the most prominent are 1.2 at 5.1 eV, 7.3 at 6.0 eV, 1.6 at 9.9 eV and 1.4 at 11.1 eV.", "The shift exceeds the gap that it corrects, so the strength of the absorption near the edge is uncertain. Where that absorption is strong, the index is uncertain too, even at long wavelengths. In a magnet one shift for all transitions is crude, and those within an ion's own shell, which colour many such crystals, are missing. Local fields would lower the index and the absorption most for light polarised perpendicular to its layers. In our tests on four layered semiconductors, that index less the one within the layers was 0.2 to 0.6 too high, so a large birefringence may be half the real one, and a small one many times too small or of the wrong sign.", "The remaining notes are on the crystal's structure and ground state.", "The crystal's relaxation began in space group P-1 with 3 atoms in the primitive cell, and ended within 0.03 Å of the higher symmetry of space group Cmmm.", "The crystal lies 93 meV per atom above another structure of this formula, a measured one (COD 1533167) in space group P2_1/c.", "Without a U, the gap in r²SCAN of a compound with moments on an open d shell can be several times too narrow."]}, "run_times": {"this_property": ["HSE06 single point with band energies (6 atoms, 112 k-points, bands at 5 k-points, spin-polarised): 13 s on 16 vCPUs (Intel Xeon).", "r²SCAN single point with independent-particle optics, 2 runs (6 atoms, 588 k-points, spin-polarised): 21 s (1 k-point for the optics, 9 empty bands) and 2.0 min (18 empty bands, k·p interpolation between the k-points) on 16 vCPUs (Intel Xeon).", "Together these used 41 vCPU-minutes."]}}